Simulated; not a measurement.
{"formula": "Pd7Cu2Zn2", "space_group": "C2/m", "property": "electric field gradients and quadrupole couplings", "method": {"name": "r²SCAN", "program": "our DFT code", "known_error": "In our tests on 74 crystals, 83 quadrupole couplings of various elements lay typically 10% from the measured ones, and within 25% four times in five, though small ones can be far off."}, "notes": ["The gradients are for atoms at rest. Vzz is the tensor's principal value of largest size. A coupling is the size of eQVzz/h, for the isotope's tabulated quadrupole moment Q (Stone, IAEA, INDC(NDS)-0833, 2021). A site's number counts its element's sites in the structure's order."], "caution": "Some of these results are doubtful; see the notes after them.", "structure": {"cell": {"a": 6.564, "b": 7.428, "c": 6.602, "beta": 104.11}, "sites": [["Pd", "2a", 0, 0, 0], ["Pd", "4i", 0.1601, 0, 0.4178], ["Pd", "8j", 0.2193, 0.3114, 0.1922], ["Cu", "4h", 0, 0.3129, 0.5], ["Zn", "4i", 0.3935, 0, 0.1574]], "relaxed_in": "r²SCAN", "starting_structure": "a calculated one from the Alexandria database"}, "values": {"sites": {"Pd1": {"Vzz_1e21_V_per_m2": 0.96, "asymmetry": 0.34, "isotope": "105Pd", "quadrupole_coupling_size_MHz": 15.3, "highest_NQR_line_MHz": 4.48}, "Pd2": {"Vzz_1e21_V_per_m2": -2.07, "asymmetry": 0.66, "isotope": "105Pd", "quadrupole_coupling_size_MHz": 33.0, "highest_NQR_line_MHz": 9.22}, "Pd3": {"Vzz_1e21_V_per_m2": 3.55, "asymmetry": 0.39, "isotope": "105Pd", "quadrupole_coupling_size_MHz": 56.7, "highest_NQR_line_MHz": 16.5}, "Cu": {"Vzz_1e21_V_per_m2": -1.41, "asymmetry": 0.01, "Vzz_axis": "at 39° to its shortest bond (to Pd)", "isotope": "63Cu", "quadrupole_coupling_size_MHz": 7.5, "highest_NQR_line_MHz": 3.75}, "Zn": {"Vzz_1e21_V_per_m2": -1.57, "asymmetry": 0.51, "isotope": "67Zn", "quadrupole_coupling_size_MHz": 4.64, "highest_NQR_line_MHz": 1.33}}}, "ground_state": {"method": "r²SCAN", "program": "our DFT code", "energy_above_hull_meV_per_atom": 88, "magnetic_order": "none"}, "notes_on_the_results": {"notes": ["By Löwdin's projections, Cu's d orbitals hold 9.79 electrons, and dxy + dx²−y² − (dxz + dyz)/2 − dz² is 0.00, with z along the axis of Vzz. These counts move charge from anions to cations, so they compare only between sites with like neighbours, and to about 0.03 electron. A positive imbalance makes Vzz more positive, but uneven p orbitals, which aren't counted, often outweigh it.", "The gradient at Pd1, Pd2 and Pd3 is what is left of large parts that cancel. In our repeats of gradients over 0.3 × 10²¹ V/m² that passed our other checks, our DFT code's and VASP's sizes differed by over a quarter at 3 of 36 sites of Pd and 12 of 55 of Pt.", "At Pd1, Pd2, Pd3 and Zn, a coarser mesh of k-points may change the gradient by up to a quarter, or by 0.04 × 10²¹ V/m² where it is small."]}, "run_times": {"this_property": ["Our DFT code, r²SCAN single point with electric field gradients, 2 runs (11 atoms): 31 s (600 k-points) and 68 s (1,152 k-points) on 16 vCPUs (Intel Xeon).", "Our DFT code, r²SCAN single point (11 atoms, 600 k-points): 36 s on 16 vCPUs (Intel Xeon).", "Together these used 36 vCPU-minutes."]}}